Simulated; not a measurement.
{"formula": "YCrSeO6", "space_group": "P-31c", "property": "surface energy and band edges", "of": {"face": "(0 0 0 1)", "termination": "half a plane of CrSe, with 3 O at 1.02 Å beneath it as cut"}, "method": {"name": "r²SCAN+U (U = 1 eV on Cr) on a slab, with HSE06 for the band edges that are marked so", "program": "dft", "known_error": "Magnets with a gap are untested, and on ten faces of other crystals ionisation energies were on average 0.8 eV too low in r²SCAN and 0.4 eV off in HSE06, and up to 1.7 and 1.1 too low. No slab in those tests had a U."}, "notes": ["The band edges are the crystal's own, and leave out the face's states in the gap.", "The moments are sizes, for each element's outermost atoms, however deep those lie. Each is within a sphere whose radius is about 0.4 of its atom's shortest bond, so a change in that bond at the face changes the value by that alone.", "The cut leaves half of one plane on each side, and a face that ends in a whole plane can have very different values.", "The cut breaks 14.0 Cr–O (1.97 Å) and 14.0 Se–O (1.80 Å) bonds per nm², for the two new faces together.", "With a U, the d or f electrons at a face may have several states, and no other was sought.", "The slab is bare and stoichiometric. A learned potential (PET-OMat) chose its cut and starting positions, from which r²SCAN+U relaxed it, with its middle held. A reconstruction may have been missed.", "The remaining notes are on the crystal's structure and ground state.", "In our tests on oxides, the gap in r²SCAN with a U missed measured ones by 0.5 eV on average, and was about as often too wide as too narrow.", "r²SCAN+U can choose the wrong magnetic order, or give one to a crystal that really has none."], "caution": "Some of these results are doubtful; see the notes after them.", "values": {"surface_energy_J_per_m2": 1.06, "ionisation_energy_eV": 5.33, "electron_affinity_eV": 2.87, "ionisation_energy_hse06_eV": 6.13, "electron_affinity_hse06_eV": 2.31, "gap_at_face_eV": 1.27, "empty_surface_states_below_conduction_bottom_eV": 1.19, "tensile_surface_stress_averaged_over_directions_N_per_m": 0.6, "outer_atoms_move_out_from_slab_middle_A": {"Cr": -0.64, "Se": -0.05}, "moment_within_spheres_of_topmost_atoms_μB": {"Cr": 0.72}, "their_moment_within_spheres_in_the_crystal_μB": {"Cr": 2.37}}, "structure": {"cell": {"a": 4.969, "c": 9.638}, "sites": [["Y", "2b", 0, 0, 0], ["Cr", "2c", "1/3", "2/3", 0.25], ["Se", "2d", "2/3", "1/3", 0.25], ["O", "12i", 0.0249, 0.3788, 0.6437]], "relaxed_in": "r²SCAN+U (U = 1 eV on Cr)", "starting_structure": "a calculated one from the Open Quantum Materials Database", "slab": {"atoms": 108, "thickness_A": 28.9, "surface_cell": {"a": 4.97, "b": 8.61, "gamma": 90.0}}}, "ground_state": {"method": "r²SCAN+U", "program": "dft", "energy_above_hull_meV_per_atom": 39, "magnetic_order": "antiferromagnetic"}, "notes_on_the_results": {"notes": ["Relaxing forms new Cr–O bonds of 1.66 Å in place of severed ones.", "It moves O atoms by up to 1.3 Å, so the values are of a face that has rearranged, and may no longer end as it was cut.", "The slab was started in the crystal's magnetic order, and no other was tried at the face. Some Cr atoms near a face lost over 1.5 μB. That may be real, but the run may also have settled in a higher state, which would make its values false."]}, "run_times": {"this_property": ["The learned potential PET-OMat, first guess at the structure, which DFT may not use (36 atoms): 10 s on 4 vCPUs (AMD EPYC).", "The learned potential PET-OMat, screening and relaxations of candidate slabs, 4 runs: from 2.9 min (at most 96 atoms, 1 face) to 18 min (at most 200 atoms, 9 faces) on 16 vCPUs, summing to 29 min.", "r²SCAN+U relaxation in a fixed cell, 5 runs (spin-polarised, cell with vacuum): from 55 s (72 atoms, 8 k-points, 5 steps) to 5.1 min (108 atoms, 8 k-points, 6 steps) on 16 vCPUs, summing to 14 min.", "r²SCAN+U single point, 10 runs (spin-polarised): from 17 s (36 atoms, 45 k-points) to 2.6 min (108 atoms, 15 k-points, cell with vacuum) on 16 vCPUs, summing to 13 min.", "r²SCAN+U single point with band energies, 3 runs (spin-polarised): from 12 s (36 atoms, 20 k-points, bands at 1 k-point) to 5.5 min (108 atoms, 15 k-points, bands at 29 k-points, cell with vacuum) on 16 vCPUs, summing to 9.1 min.", "HSE06 single point with band energies (36 atoms, 20 k-points, bands at 3 k-points, spin-polarised): 3.8 min on 16 vCPUs (Intel Xeon).", "HSE06 single point, 2 runs (72 atoms, spin-polarised, cell with vacuum): 9.3 min (6 k-points) and 11 min (8 k-points) on 16 vCPUs (Intel Xeon).", "Together these used 24 vCPU-hours.", "These runs were for 3 cuts of its faces together."]}}